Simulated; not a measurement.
{"property": "hyperfine couplings of a paramagnetic defect, as ESR and ENDOR would see them", "host": "4H-SiC", "formula": "SiC", "defect": "B on a site of C next to Be on a site of Si", "symbol": "B_C–Be_Si", "charge": -2, "spin_S": "1/2", "lies_on": "the hexagonal site of Si and the quasi-cubic site of C", "method": "Every coupling is calculated by DFT, and not measured, in the plane-wave PAW program VASP 6.6.1 (a patched build), with the tensors as in Szász, Hornos, Marsman and Gali (Phys. Rev. B 88, 075202). Each is under its method's name: the screened hybrid HSE06; DD-PBE0, an unscreened hybrid with a share of 1/ε∞ = 0.151 of exact exchange (with ε∞ from r²SCAN in our DFT code); the meta-GGA r²SCAN; or the GGA PBEsol. With less exact exchange a trapped carrier tends to spread further. The cell has 160 sites, on r²SCAN's lattice from our DFT code, with the Γ point alone, a cutoff of 400 eV and the PAW files B, Be_sv, C and Si_GW. The starting structure and the spin came from an earlier search over sites, shapes and spins, in r²SCAN and HSE06 in our DFT code. HSE06 relaxed it at that spin, aiming at forces under 0.05 eV/Å. Each method was then made self-consistent at that one structure and spin, from HSE06's orbitals. To show the one k-point's error, which is probably smaller in the hybrids, PBEsol was also run on a 2×2×2 Monkhorst–Pack mesh. The contact term includes VASP's perturbative term for the core's polarisation at B and C, which VASP finds with a GGA's potential in every method. It leaves out the frozen core's polarisation at Si. The calculation is scalar-relativistic, with no spin–orbit coupling, and so has no g shift and no orbital term. It has no vibrations either. Nuclear spins, moments and abundances are from EasySpin's table, after Stone (IAEA INDC(NDS)-0658 and 0650).", "lab_check": "For nuclei other than transition-metal guests' own, the method passed its check against 73 measured couplings of 45 centres: HSE06's median error in a coupling's size was 7%, with 65 within 30%. DD-PBE0's was 7%, r²SCAN's 10% and PBEsol's 19%. HSE06's median error in 16 measured quadrupole couplings' sizes was 8%, and 58 of 71 centres had the point group of their source's model. Signs weren't checked, and many of the measured values were read from abstracts or from others' tables. Another 8 measured centres have no finished calculation.", "known_error": "In tests in HSE06 on a few centres, the largest coupling of the atom with the most spin changed by up to 7% in a cell twice as large (5 centres, in SiC, AlN, Si₃N₄ and HfO₂), by up to 3% with a higher cutoff and finer grids (9 centres), and by under 1% when relaxed further (10). In the first two of those tests, weaker couplings changed by up to 11% and 6%. All of those were at the Γ point. For five more centres in smaller cells of InGaZnO₄, In₂O₃ and ZnO, three of them at a mean-value point, the higher cutoff and finer grids changed none by over 4%. In narrower gaps the spin reaches further, and the errors are larger: for Se⁺ in Si, in PBEsol, 512 sites on a mesh changed the nearest Si's coupling by about 20%, and a weaker one by over a factor of two. Each PAW file was tested on a few small radicals or free ions, against all-electron X2C in PySCF in the same functional, with the coupling's operator by our own code. Each isotope below has VASP's error in a for the worst test with s-like spin, and for the worst with pure p or d spin, whose a comes from polarisation alone, where there was such a test. Those errors are percentages of the all-electron HSE06 value, and a positive one lies on the side away from zero. With p or d spin, much of r²SCAN's and PBEsol's difference from HSE06 in a is this error in the core's treatment, so b and the atoms' spins compare the functionals more fairly. The field gradients weren't tested in that way. Quadrupole couplings of B, Zn, Ga, Ge and In may be somewhat off. Searching 61 defects again, with three times the random moves, found a lower state at 7 of their 183 stable charges (4%).", "definitions": "Couplings are for H = S·A·I, with the state's whole spin S, and include the sign of the isotope's magnetic moment. The isotropic part a is the contact term. The axial part b is half of the dipolar principal value of largest size, so an axial tensor has a + 2b along its axis and a − b across it. At g = 2, 28.0 MHz splits a line by 1 mT. Vzz is the electric field gradient's principal value of largest size, and η is |Vxx − Vyy|/|Vzz|. In the methods other than HSE06, b and Vzz are from the principal values whose axes lie nearest to HSE06's. An atom's spin is the net spin, in electrons, of all the space that is nearer to it than to any other atom, so a vacancy's is shared among its neighbours. The parts by angular momentum are those within its PAW sphere, which misses much of a diffuse orbital and can take in some of a neighbour's. Places are in Å from the defect's middle. They and the axes are in the Cartesian frame of the primitive cell below. A small v is a vacancy.", "notes": ["The quadrupole coupling of Be may be somewhat too large, through its PAW file.", "In r²SCAN the a of Be is a little rough. "], "structure_in_HSE06": {"in_words": "One B lies on a 4-fold site of C, with 3 Si at 1.91 Å and 1 Be at 2.12 Å. One Be lies on a 4-fold site of Si, with 3 C at 1.85 Å and 1 B at 2.12 Å. Those two atoms are 2.12 Å apart.", "atoms_as_element_x_y_z_spin": ["B 0.00 -1.00 -0.36 0.49", "Be 0.00 1.00 0.36 0.17", "C 1.56 1.70 -0.35 0.04", "C -1.55 1.70 -0.35 0.04", "C 0.00 0.81 2.20 0.03", "Si -1.58 -1.85 0.30 0.02", "Si 1.57 -1.85 0.31 0.02", "Si 0.00 -0.95 -2.27 0.02"]}, "spin_on_all_atoms_by_element": {"HSE06": {"B": 0.49, "Be": 0.17, "C": 0.24, "Si": 0.1}, "DD-PBE0": {"B": 0.48, "Be": 0.16, "C": 0.25, "Si": 0.11}, "r²SCAN": {"B": 0.49, "Be": 0.16, "C": 0.25, "Si": 0.1}, "PBEsol": {"B": 0.44, "Be": 0.15, "C": 0.28, "Si": 0.13}, "PBEsol on the mesh": {"B": 0.44, "Be": 0.16, "C": 0.27, "Si": 0.13}}, "isotopes": {"¹¹B": {"I": "3/2", "γ/2π_MHz/T": 13.663, "Q_barn": 0.04059, "natural_abundance_percent": 80.1, "tests_on_radicals": {"with s-like spin": {"all_electron_a_in_HSE06_MHz": 375, "VASP's_error_percent": {"HSE06": 1, "r²SCAN": 2, "PBEsol": 4}}, "with pure p spin": {"all_electron_a_in_HSE06_MHz": -22.0, "VASP's_error_percent": {"HSE06": 99, "r²SCAN": -81, "PBEsol": 5}}, "VASP's_error_in_b_in_HSE06_percent": 2}}, "⁹Be": {"I": "3/2", "γ/2π_MHz/T": -5.983, "Q_barn": 0.0529, "natural_abundance_percent": 100.0, "tests_on_radicals": {"with s-like spin": {"all_electron_a_in_HSE06_MHz": -180, "VASP's_error_percent": {"HSE06": 0, "r²SCAN": -8, "PBEsol": 1}}, "VASP's_error_in_b_in_HSE06_percent": -4}}, "²⁹Si": {"I": "1/2", "γ/2π_MHz/T": -8.465, "natural_abundance_percent": 4.6832, "tests_on_radicals": {"with s-like spin": {"all_electron_a_in_HSE06_MHz": -416, "VASP's_error_percent": {"HSE06": 1, "r²SCAN": -5, "PBEsol": 2}}, "with pure p spin": {"all_electron_a_in_HSE06_MHz": -145, "VASP's_error_percent": {"HSE06": 3, "r²SCAN": -15, "PBEsol": 8}}, "VASP's_error_in_b_in_HSE06_percent": -1}}, "¹³C": {"I": "1/2", "γ/2π_MHz/T": 10.708, "natural_abundance_percent": 1.07, "tests_on_radicals": {"with s-like spin": {"all_electron_a_in_HSE06_MHz": 288, "VASP's_error_percent": {"HSE06": 1, "r²SCAN": 9, "PBEsol": 5}}, "with pure p spin": {"all_electron_a_in_HSE06_MHz": 83.2, "VASP's_error_percent": {"HSE06": 5, "r²SCAN": 40, "PBEsol": 19}}, "VASP's_error_in_b_in_HSE06_percent": 3}}}, "about_the_shells": "No symmetry was imposed on the runs. The approximate point group has those of the crystal's operations that keep the nearby atoms within 0.07 Å (0.2 Å in a flexible network, if its bonds match), and the main spins and their couplings within 15%, in HSE06 or on a mesh if one was run. Spins and tensors are averaged over it, since the supercell and its k-point often have less symmetry than the defect. Where they split like nuclei by more than that, the group found is too low. A shell is the nuclei of one element that lie about as far from the defect's middle and whose principal values match within about 5% of the largest, by symmetry or by chance. Its values are their mean, and its place, neighbours and axis are those of one of them. Only the defect's own atoms, those with the most spin and the most strongly coupled are given, and none that lies nearly as close to the defect's image in the next cell. The values are for one frozen structure, whose spin can be gathered on fewer atoms than ESR finds. A real centre that hops or tunnels between like distortions shows their average, and one on another of the host's sites may differ.", "approximate_point_group": "Cs", "shells": [{"nucleus": "¹¹B", "count": 1, "role": "the defect's own and the one with the most spin in HSE06", "place_Å": "0.00 -1.00 -0.36", "neighbours": "3 Si at 1.91 Å and 1 Be at 2.12 Å", "spin_on_each_atom": {"HSE06": 0.493, "DD-PBE0": 0.478, "r²SCAN": 0.494, "PBEsol": 0.438, "PBEsol on the mesh": 0.442}, "spin_in_its_sphere_in_HSE06": {"s": 0.025, "p": 0.252}, "isotropic_a_MHz": {"HSE06": 72.8, "DD-PBE0": 68.4, "r²SCAN": 98.5, "PBEsol": 61.5, "PBEsol on the mesh": 64.3}, "core's_part_of_a_in_HSE06_MHz": -39.3, "axial_b_MHz": {"HSE06": 31.0, "DD-PBE0": 30.4, "r²SCAN": 31.9, "PBEsol": 27.3, "PBEsol on the mesh": 27.5}, "principal_values_in_HSE06_MHz": [135, 41.9, 41.8], "axis_of_b_in_HSE06": "0.00 0.96 0.29", "quadrupole_coupling_eQVzz/h_MHz": {"HSE06": 2.19, "DD-PBE0": 2.16, "r²SCAN": 2.11, "PBEsol": 2.04, "PBEsol on the mesh": 2.12}, "η_in_HSE06": 0.04}, {"nucleus": "⁹Be", "count": 1, "role": "the defect's own", "place_Å": "0.00 1.00 0.36", "from_the_nearest_atom_with_the_most_spin_Å": 2.12, "neighbours": "3 C at 1.85 Å and 1 B at 2.12 Å", "spin_on_each_atom": {"HSE06": 0.167, "DD-PBE0": 0.164, "r²SCAN": 0.161, "PBEsol": 0.154, "PBEsol on the mesh": 0.156}, "spin_in_its_sphere_in_HSE06": {"s": 0.006, "p": 0.072}, "isotropic_a_MHz": {"HSE06": -6.54, "DD-PBE0": -6.33, "r²SCAN": -6.42, "PBEsol": -4.28, "PBEsol on the mesh": -4.96}, "axial_b_MHz": {"HSE06": -3.39, "DD-PBE0": -3.32, "r²SCAN": -3.34, "PBEsol": -3.04, "PBEsol on the mesh": -3.08}, "principal_values_in_HSE06_MHz": [-13.3, -3.17, -3.12], "axis_of_b_in_HSE06": "0.00 0.95 0.32", "quadrupole_coupling_eQVzz/h_MHz": {"HSE06": 1.11, "DD-PBE0": 1.08, "r²SCAN": 1.07, "PBEsol": 1.01, "PBEsol on the mesh": 1.03}, "η_in_HSE06": 0.02}, {"nucleus": "²⁹Si", "count": 1, "place_Å": "0.00 -0.95 -2.27", "from_the_nearest_atom_with_the_most_spin_Å": 1.91, "neighbours": "3 C at 1.89 to 1.91 Å and 1 B at 1.91 Å", "spin_on_each_atom": {"HSE06": 0.017, "DD-PBE0": 0.017, "r²SCAN": 0.014, "PBEsol": 0.019, "PBEsol on the mesh": 0.019}, "spin_in_its_sphere_in_HSE06": {"s": -0.002, "p": -0.004, "d": 0.009}, "isotropic_a_MHz": {"HSE06": 22.8, "DD-PBE0": 20.8, "r²SCAN": 22.2, "PBEsol": 17.0}, "axial_b_MHz": {"HSE06": 1.27, "DD-PBE0": 1.1, "r²SCAN": 1.27, "PBEsol": 0.66, "PBEsol on the mesh": 0.71}, "principal_values_in_HSE06_MHz": [25.3, 22.8, 20.2]}, {"nucleus": "¹³C", "count": 2, "place_Å": "-1.56 -3.65 -0.35", "from_the_nearest_atom_with_the_most_spin_Å": 3.07, "neighbours": "4 Si at 1.87 to 1.91 Å", "spin_on_each_atom": {"HSE06": 0.036, "DD-PBE0": 0.037, "r²SCAN": 0.038, "PBEsol": 0.04, "PBEsol on the mesh": 0.036}, "spin_in_its_sphere_in_HSE06": {"s": 0.003, "p": 0.021}, "isotropic_a_MHz": {"r²SCAN": 19.1, "PBEsol": 13.4, "PBEsol on the mesh": 17.9}, "core's_part_of_a_in_HSE06_MHz": -3.98, "axial_b_MHz": {"HSE06": 3.89, "DD-PBE0": 3.99, "r²SCAN": 4.12, "PBEsol": 4.22, "PBEsol on the mesh": 3.56}, "principal_values_in_HSE06_MHz": [24.0, 12.5, 12.3], "axis_of_b_in_HSE06": "0.26 0.95 0.16"}, {"nucleus": "²⁹Si", "count": 2, "place_Å": "-1.58 -1.85 0.30", "from_the_nearest_atom_with_the_most_spin_Å": 1.91, "neighbours": "3 C at 1.89 to 1.91 Å and 1 B at 1.91 Å", "spin_on_each_atom": {"HSE06": 0.02, "DD-PBE0": 0.02, "r²SCAN": 0.016, "PBEsol": 0.022, "PBEsol on the mesh": 0.022}, "spin_in_its_sphere_in_HSE06": {"s": -0.002, "p": -0.002, "d": 0.009}, "isotropic_a_MHz": {"HSE06": 20.7, "DD-PBE0": 18.8, "r²SCAN": 19.9, "PBEsol": 14.8, "PBEsol on the mesh": 13.3}, "axial_b_MHz": {"HSE06": -1.95, "DD-PBE0": -1.85, "r²SCAN": -1.87, "PBEsol": -1.62, "PBEsol on the mesh": -1.56}, "principal_values_in_HSE06_MHz": [23.9, 21.4, 16.8], "axis_of_b_in_HSE06": "0.85 -0.07 -0.52"}, {"nucleus": "¹³C", "count": 2, "place_Å": "-1.55 1.70 -0.35", "from_the_nearest_atom_with_the_most_spin_Å": 3.11, "neighbours": "3 Si at 1.84 to 1.85 Å and 1 Be at 1.85 Å", "spin_on_each_atom": {"HSE06": 0.035, "DD-PBE0": 0.037, "r²SCAN": 0.037, "PBEsol": 0.041, "PBEsol on the mesh": 0.036}, "spin_in_its_sphere_in_HSE06": {"s": 0.003, "p": 0.018}, "isotropic_a_MHz": {"HSE06": 14.2, "DD-PBE0": 13.1, "r²SCAN": 19.1, "PBEsol": 10.6, "PBEsol on the mesh": 12.3}, "core's_part_of_a_in_HSE06_MHz": -3.6, "axial_b_MHz": {"HSE06": 3.9, "DD-PBE0": 4.05, "r²SCAN": 4.13, "PBEsol": 4.38, "PBEsol on the mesh": 3.71}, "principal_values_in_HSE06_MHz": [22.0, 10.4, 10.2], "axis_of_b_in_HSE06": "-0.48 0.88 0.01"}, {"nucleus": "¹³C", "count": 1, "place_Å": "0.00 -2.75 -2.89", "from_the_nearest_atom_with_the_most_spin_Å": 3.08, "neighbours": "4 Si at 1.88 to 1.91 Å", "spin_on_each_atom": {"HSE06": 0.028, "DD-PBE0": 0.028, "r²SCAN": 0.029, "PBEsol": 0.029, "PBEsol on the mesh": 0.032}, "spin_in_its_sphere_in_HSE06": {"s": 0.003, "p": 0.014}, "isotropic_a_MHz": {"HSE06": 15.6, "DD-PBE0": 14.8, "r²SCAN": 17.4, "PBEsol": 13.2, "PBEsol on the mesh": 14.3}, "core's_part_of_a_in_HSE06_MHz": -2.68, "axial_b_MHz": {"HSE06": 2.81, "DD-PBE0": 2.86, "r²SCAN": 2.96, "PBEsol": 2.93, "PBEsol on the mesh": 3.23}, "principal_values_in_HSE06_MHz": [21.2, 12.9, 12.7], "axis_of_b_in_HSE06": "0.00 0.84 0.54"}, {"nucleus": "¹³C", "count": 1, "place_Å": "0.00 0.81 2.20", "from_the_nearest_atom_with_the_most_spin_Å": 3.13, "neighbours": "3 Si at 1.84 Å and 1 Be at 1.85 Å", "spin_on_each_atom": {"HSE06": 0.026, "DD-PBE0": 0.027, "r²SCAN": 0.028, "PBEsol": 0.029, "PBEsol on the mesh": 0.032}, "spin_in_its_sphere_in_HSE06": {"s": 0.002, "p": 0.013}, "isotropic_a_MHz": {"HSE06": 12.3, "DD-PBE0": 11.2, "r²SCAN": 16.4, "PBEsol": 8.49, "PBEsol on the mesh": 10.0}, "core's_part_of_a_in_HSE06_MHz": -2.37, "axial_b_MHz": {"HSE06": 2.87, "DD-PBE0": 2.92, "r²SCAN": 3.03, "PBEsol": 3.01, "PBEsol on the mesh": 3.34}, "principal_values_in_HSE06_MHz": [18.0, 9.73, 9.07], "axis_of_b_in_HSE06": "0.00 0.65 0.76"}], "agreement_between_methods": {"about": "Each is against HSE06. The overlap is 1 − Σ|s − s′|/Σ(|s| + |s′|) over all atoms, and is 1 where their spins are the same. The counts and the mean are over the shells above that have a principal value of 5 MHz or more in HSE06, and the mean is of the changes' sizes, in the principal value whose axis lies nearest to that of HSE06's largest.", "DD-PBE0": {"overlap_of_the_atoms'_spins": 0.98, "shells_with_the_same_sign_of_a": "8 of 8", "same_strongest_shell": true, "mean_change_in_the_largest_principal_value_percent": 5}, "r²SCAN": {"overlap_of_the_atoms'_spins": 0.98, "shells_with_the_same_sign_of_a": "8 of 8", "same_strongest_shell": true, "mean_change_in_the_largest_principal_value_percent": 13}, "PBEsol": {"overlap_of_the_atoms'_spins": 0.93, "shells_with_the_same_sign_of_a": "8 of 8", "same_strongest_shell": true, "mean_change_in_the_largest_principal_value_percent": 18}}, "host_crystal": {"space_group": "P6_3mc", "primitive_cell_Å": ["3.0779 0.0000 0.0000", "-1.5390 2.6655 0.0000", "0.0000 0.0000 10.0772"], "supercell_matrix": [[0, 4, 0], [2, -1, -1], [-5, -2, 0]], "nearest_image_Å": 12.3}, "run_times": ["a rough start in PBEsol or PBEsol+U, an HSE06 relaxation, and the couplings in HSE06 and then in the three other methods, and in PBEsol on a mesh, in VASP (160 atoms): 5,163 s on 16 vCPUs (AMD EPYC)."]}